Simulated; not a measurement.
{"formula": "TlCd2InCl8", "space_group": "C2/m", "property": "refractive index and optical absorption", "method": {"name": "r²SCAN+rVV10 by independent particles, moved to HSE06's gap, without excitons, local fields, phonons or spin–orbit coupling", "program": "dft", "known_error": "In our tests on 54 crystals with direct gaps over 1.2 eV, it missed the refractive index measured below the gap by 3% on average, while Abbe numbers were about a quarter too high, and absorption near the edge was often only half the measured."}, "notes": ["If p, d or f levels of Tl form a band edge, spin–orbit coupling mixes them, which can brighten a weak or forbidden transition, though not one that parity forbids, and can shrink the spread between polarisations.", "The onsets share the error of HSE06's gap. In our tests on 31 oxides and halides of Zn, Cd, Ga, In, Ge, Sn or Sb, HSE06's gap was nearly always narrower than the measured one, by 0.55 eV on average.", "In our tests on five halides of Tl or Pb, HSE06's gap with the coupling was 0.4 to 1.0 eV narrower than the measured one.", "Coordinates of k are in the reciprocal axes of the conventional cell.", "The remaining notes are on the crystal's structure and ground state.", "Without spin–orbit coupling, the gap in r²SCAN+rVV10 of a halide of Tl or Pb is typically about 10% too narrow."], "values": {"refractive_index_at_long_wavelengths": 1.88, "electronic_permittivity": 3.53, "refractive_index_at_589_nm": 1.93, "refractive_index_at_589_nm_by_polarisation": {"along b": 1.9, "at 27° from a": 1.92, "at 14° from c": 1.96}, "birefringence_at_long_wavelengths": 0.052, "birefringence_at_589_nm": 0.057, "abbe_number": 25, "onset_of_direct_absorption_at_1_per_μm_eV": 3.92, "onset_above_band_gap_eV": 0.33, "onset_of_direct_absorption_at_10_per_μm_eV": 4.87, "direct_absorption_at_589_nm_per_μm": 0, "efficiency_of_an_ideal_solar_cell_0.5_μm_thick_by_direct_absorption_percent": 0.1}, "structure": {"cell": {"a": 9.619, "b": 7.914, "c": 8.866, "beta": 103.64}, "sites": [["Tl", "2a", 0, 0, 0], ["Cd", "4i", 0.436, 0, 0.7664], ["In", "2c", 0, 0, 0.5], ["Cl", "4i", 0.2605, 0, 0.5003], ["Cl", "4i", 0.324, 0, 0.991], ["Cl", "8j", 0.0509, 0.2201, 0.7141]], "relaxed_in": "r²SCAN+rVV10", "starting_structure": "a calculated one from the Alexandria database"}, "ground_state": {"method": "r²SCAN+rVV10", "program": "dft", "energy_above_hull_meV_per_atom": 82, "magnetic_order": "none"}, "notes_on_the_results": {"notes": ["Every transition is moved up by 0.65 eV, which makes the least direct gap 3.89 eV, as in HSE06. The band gap in HSE06 is 3.59 eV, and without phonons nothing is absorbed between the two.", "The transition across r²SCAN+rVV10's least direct gap, at a point near k = (0.39, 0, −0.2), is weak: its Kane energy 2|p|²/m is 0.72 eV, as a mean over polarisations. The first transition at that point whose mean Kane energy is 1 eV or more lies 0.82 eV higher.", "Some polarisation reaches 1 per μm at 3.89 eV, and at 4.18 eV all of them do, a spread of 0.30 eV. The first polarisation lies at 14° from a and the last along b, 90° apart.", "Up to 11 eV, the mean ε₂, smoothed by 0.1 eV, has peaks of 2.0 at 5.2 eV, 3.3 at 6.3 eV, 4.2 at 7.2 eV and 4.2 at 9.7 eV."]}, "run_times": {"this_property": ["HSE06 single point with band energies (12 atoms, 30 k-points, bands at 5 k-points): 12 s on 16 vCPUs (AMD EPYC).", "r²SCAN+rVV10 single point with independent-particle optics (12 atoms, 48 k-points, 120 bands, k·p interpolation between the k-points): 65 s on 4 vCPUs (Intel Xeon).", "r²SCAN+rVV10 single point with independent-particle optics (12 atoms, 48 k-points, 1 k-point for the optics, 26 empty bands): 34 s on 4 vCPUs (Intel Xeon).", "Together these used 9.8 vCPU-minutes."]}}